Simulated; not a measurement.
{"formula": "ScF3", "space_group": "R-3c", "property": "elastic stiffness", "method": {"name": "r²SCAN, from the stresses under small strains with the atoms relaxed, at 0 K", "program": "dft", "known_error": "In our tests of r²SCAN on semiconductors and insulators without moments, the bulk modulus was typically 6% from the measured one (167 crystals), and the shear modulus 4%, mostly too high (57)."}, "notes": ["The remaining notes are on the crystal's structure and ground state.", "The gap of a halide in r²SCAN is typically 25 to 35% too narrow, by our tests."], "caution": "Some of these results are doubtful; see the notes after them.", "values": {"bulk_modulus_GPa": null, "shear_modulus_GPa": null, "young_modulus_GPa": null, "poisson_ratio": null, "elastically_stable": null, "elastic_constants_GPa": null, "density_g_per_cm3": 2.66}, "measured": ["Measured: density 2.62 g/cm³."], "structure": {"cell": {"a": 5.622, "c": 13.968}, "sites": [["Sc", "6b", 0, 0, 0], ["F", "18e", 0.4516, 0, 0.25]], "relaxed_in": "r²SCAN", "starting_structure": "a calculated one from the Materials Project"}, "ground_state": {"method": "r²SCAN", "program": "dft", "energy_above_hull_meV_per_atom": 0, "magnetic_order": "none"}, "notes_on_the_results": {"notes": ["Two cells with opposite strains lie on average 0.07 meV per atom lower than they would if their stress were linear in the strain, so the stresses give no reliable elastic constants. That happens where the structure is a shallow saddle at 0 K, so that a small strain of either sign tips its atoms off their places.", "A linear fit to the stresses all the same gives, in GPa, C₁₁ = 41.3, C₁₂ = −27.4, C₁₃ = 11.7, C₃₃ = 65.9, C₄₄ = 35.2, C₁₄ = −18.5 (atoms relaxed under strains of about 1%, x along a and y in the plane of a and b). Hill's mean of those gives a bulk modulus of 11.1 GPa and a shear modulus of 23.7 GPa. These numbers may be far off, and don't count as results."]}, "run_times": {"this_property": ["r²SCAN relaxation in a fixed cell for the elastic constants, 5 runs (8 atoms, 5×5×5 k-mesh): from 6 s (1 step) to 20 s (5 steps) on 4 vCPUs (AMD EPYC), summing to 79 s."]}}